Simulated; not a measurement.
{"formula": "LiSrLaTeO6", "space_group": "F-43m", "property": "relaxed structure and formation energy", "method": {"name": "r²SCAN", "program": "dft", "known_error": "On oxides and halides in our tests, it missed measured formation enthalpies by 0.07 eV per atom and volumes by 1% on average. Its competing phases and elements may have used any of our builds. Put on one zero, their energies agreed within 0.13 meV per atom in nine of ten, but about one magnetic run in fifty ended in another state."}, "notes": ["A learned potential took the relaxation's first steps, and DFT finished it. No distortion of lower symmetry was looked for, except any that an order of spins or orbitals brings, so the crystal may be unstable against one.", "The values with spin–orbit coupling rest on a further run, with no atom moved. All the others leave it out.", "The hull is built from a list of measured and predicted phases of these elements, in the same method. Most of those were relaxed by a learned potential and then loosely by DFT, which in a few left the potential's cell as it was.", "Our list of phases has no other structure of this formula, so none was compared.", "The gap in r²SCAN is typically 20 to 30% too narrow, by our tests."], "structure": {"cell": {"a": 7.866}, "sites": [["Li", "4a", 0, 0, 0], ["Sr", "4c", 0.25, 0.25, 0.25], ["La", "4d", 0.75, 0.75, 0.75], ["Te", "4b", 0.5, 0.5, 0.5], ["O", "24f", 0.2576, 0, 0]], "relaxed_in": "r²SCAN", "before_relaxation": {"source": "a calculated one from the Alexandria database", "space_group": "F-43m", "cell": {"a": 7.948}, "sites": [["Li", "4a", 0, 0, 0], ["Sr", "4c", 0.25, 0.25, 0.25], ["La", "4d", 0.75, 0.75, 0.75], ["Te", "4b", 0.5, 0.5, 0.5], ["O", "24f", 0.2572, 0, 0]]}}, "values": {"formation_energy_eV_per_atom": -2.518, "energy_above_hull_meV_per_atom": 16, "cohesive_energy_eV_per_atom": 5.18, "band_gap_eV": 4.19, "gap_is_direct": true, "least_direct_gap_eV": 4.19, "density_g_per_cm3": 6.24, "volume_Å3_per_atom": 12.17, "magnetic_order": "none", "formation_energy_with_spin_orbit_eV_per_atom": -2.512, "band_gap_with_spin_orbit_eV": 4.19, "least_direct_gap_with_spin_orbit_eV": 4.19, "dimensions_of_bonding": 3, "is_polar": false, "nearest_neighbours_Å": {"Te–O": 1.91, "Li–O": 2.03, "La–O": 2.78, "Sr–O": 2.78}, "neighbours": {"Li": "6 O at 2.03 Å [LiO₆ octahedron]", "Sr": "12 O at 2.78 Å [SrO₁₂ cuboctahedron]", "La": "12 O at 2.78 Å [LaO₁₂ cuboctahedron]", "Te": "6 O at 1.91 Å [TeO₆ octahedron]", "O": "1 Te at 1.91 Å, 1 Li at 2.03 Å, 2 Sr at 2.78 Å and 2 La at 2.78 Å"}, "shortest_distances_of_other_pairs_Å": {"Li–Sr": 3.41, "Li–La": 3.41, "Sr–La": 3.93}, "lowest_mixture_of_other_formulas": [{"formula": "Li3La3Te2O12", "space_group": "Ia-3d", "share_of_atoms": 0.667, "formation_energy_eV_per_atom": -2.523, "structure_is_from": "OQMD"}, {"formula": "Sr3TeO6", "space_group": "P-1", "share_of_atoms": 0.333, "formation_energy_eV_per_atom": -2.558, "structure_is_from": "the Materials Project"}], "energy_above_that_mixture_meV_per_atom": 16}, "notes_on_the_results": {"notes": ["Through its 6 O, Li shares faces with 4 Sr and 4 La, and corners with 6 Te. Through its 12 O, Sr shares faces with 4 Li, 6 La and 4 Te, and corners with 12 Sr. Through its 12 O, La shares faces with 4 Li, 6 Sr and 4 Te, and corners with 12 La. Through its 6 O, Te shares faces with 4 Sr and 4 La, and corners with 6 Li.", "The formation energy is relative to bcc Li, fcc Sr (ferromagnetic in r²SCAN, unlike the real metal; the moments lower that metal by about 8 meV per Sr atom), double hcp La, trigonal Te and O₂ molecules.", "No moments survive from a start with parallel spins.", "The band gap is direct, at Γ."]}, "run_times": {"relaxation_and_ground_state": ["The learned potential PET-MAD, first guess at the structure, which DFT may not use (10 atoms): 11 s on 4 vCPUs (AMD EPYC).", "r²SCAN single point, 3 runs (10 atoms): from 6 s (4×4×4 k-mesh) to 15 s (7×7×7 k-mesh) on 4 vCPUs (Intel Xeon), summing to 34 s.", "r²SCAN relaxation (10 atoms, 4×4×4 k-mesh, 4 steps): 9 s on 4 vCPUs (Intel Xeon).", "r²SCAN single point with band energies, 2 runs (10 atoms, 4×4×4 k-mesh): 10 s (bands at 32 k-points) and 10 s (bands at 2 k-points) on 4 vCPUs (Intel Xeon).", "r²SCAN+SOC single point with band energies (10 atoms, 4×4×4 k-mesh, bands at 6 k-points): 17 s on 4 vCPUs (Intel Xeon).", "Together these used 6.1 vCPU-minutes."]}}